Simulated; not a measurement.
{"formula": "Er(ClO4)3", "space_group": "P6_3/m", "property": "Bader charges", "method": {"name": "r²SCAN, with Bader's analysis of the density", "program": "our DFT code", "known_error": "In our tests on ten compounds of lanthanides with 4f in the core, our DFT code's charge on the lanthanide was 0.03 to 0.08 e higher than VASP's, and no other element's differed by more."}, "notes": ["Sites are numbered by element in the order of the structure's list, and are given only where an element's atoms differ by 0.05 e or more.", "A Bader charge is not an oxidation state: in a salt it's usually smaller, and in an alloy it also counts how the atoms share the space.", "Our own script averages the atoms' charges, and gives any maximum of the density on a bond between two like atoms of a non-metal or metalloid to those atoms.", "The remaining notes are on the crystal's structure and ground state.", "Er is calculated as trivalent, with its 4f electrons held in the core, so their moment and levels are left out. Its PAW file is pslibrary's, regenerated with an added f projector that was set by agreement with VASP.", "The gap in r²SCAN is usually too narrow, but the 4f levels that are left out, above all Pr's and Tb's, can really lie inside a wide gap, and make the real one narrower still."], "structure": {"cell": {"a": 9.224, "c": 5.555}, "sites": [["Er", "2c", "1/3", "2/3", 0.25], ["Cl", "6h", 0.3895, 0.0952, 0.25], ["O", "6h", 0.0261, 0.4717, 0.25], ["O", "6h", 0.2144, 0.0214, 0.25], ["O", "12i", 0.203, 0.7429, 0.5393]], "relaxed_in": "r²SCAN", "starting_structure": "a measured one from the Crystallography Open Database"}, "values": {"mean_charges_e": {"Er": 2.41, "Cl": 3.47, "O": -1.07}, "charges_of_unlike_sites_e": {"O1": -1.07, "O2": -1.02, "O3": -1.09}, "mean_basin_volumes_Å3": {"Er": 12.1, "Cl": 5.1, "O": 14.4}}, "ground_state": {"method": "r²SCAN", "program": "our DFT code", "energy_above_hull_meV_per_atom": 110, "magnetic_order_without_4f_moments": "none"}, "notes_on_the_results": {"notes": ["The basins leave out 2% of the cell, where the density is under 0.001 electrons per bohr³."]}, "run_times": {"this_property": ["Our DFT code, r²SCAN single point with Bader charges (32 atoms, 112 k-points): 21 s on 16 vCPUs (AMD EPYC)."]}}